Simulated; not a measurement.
{"formula": "In2GeS", "space_group": "I-42d", "property": "lattice thermal conductivity", "of": {"temperature_K": 600}, "method": {"name": "the phonons' Boltzmann equation with three-phonon, four-phonon and isotope scattering, and wave-like tunnelling between branches, on forces from r²SCAN+rVV10", "program": "The DFT code, phono3py 4.13 and FourPhonon 1.3, with our own scripts for the force constants", "known_error": "In our test of r²SCAN near 300 K on 44 crystals that are bonded in three dimensions, it lay typically 13% above single crystals' measured values and 50% above polycrystals', and one in ten was off by a factor of 2."}, "notes": ["The crystal is taken as perfectly ordered, and any mixing of its elements on one kind of site, as in a solid solution, would usually lower the conductivity, and greatly if their masses differ widely.", "The conductivity is a mean over directions, for the perfect lattice as it is at 0 K, whether or not that survives to this temperature.", "The force constants were fitted to the forces in 140 randomly displaced supercells, with Born charges found by perturbation theory with r²SCAN.", "The strongest bonds set the cubic forces' share, which says little of a loosely held atom.", "The carriers' medians are weighted by the heat that each mode carries, and that of the free path needn't be the product of the other two. These medians follow whichever modes still carry the heat, so more scattering can raise them.", "Branches are counted from the lowest at each wavevector.", "The phonons' mesh has 1,210 wavevectors, and a listed mode's share of the heat is that of all its equivalent wavevectors together. The modes nearest Γ also stand for the longer waves that the mesh misses, so their shares, and those of the lowest frequencies, depend on the mesh. The four-phonon rates are sampled at random, so the lifetime and share of a mode that is scattered mostly that way can be far off.", "Tunnelling between branches is in the conductivity, and is left out of the shares of the heat and of the medians.", "The grains' walls are taken to scatter every phonon. The values by axis within one grain have the bulk crystal's tunnelling.", "Wavevectors q are in the reciprocal axes of the conventional cell."], "caution": "The crystal's structure or ground state is in some doubt; see the notes after the results.", "values": {"conductivity_W_per_m_K": 3.5, "conductivity_by_axis_W_per_m_K": {"a": 3.5, "b": 3.5, "c": 3.4}, "isotopically_pure_conductivity_W_per_m_K": 3.5, "conductivity_in_100_nm_grains_W_per_m_K": 2.2, "conductivity_by_axis_within_one_100_nm_grain_W_per_m_K": {"a": 2.2, "b": 2.2, "c": 2.1}, "frequency_below_which_heat_is_carried_in_100_nm_grains_cm-1": {"50%": 43, "90%": 106}, "percent_of_heat_by_the_lowest_three_branches_in_100_nm_grains": 59, "lattice_thermal_diffusivity_mm2_per_s": 2.3, "isochoric_heat_capacity_MJ_per_m3_K": 1.49, "heat_carriers": {"median_free_path_nm": 48, "median_speed_km_per_s": 2.0, "median_lifetime_ps": 26, "percent_of_heat_capacity_that_carries_half_the_heat": 1.2}, "frequency_below_which_heat_is_carried_cm-1": {"50%": 35, "90%": 89}, "percent_of_heat_by_frequency_cm-1": {"0 to 20": 21, "20 to 40": 40, "40 to 60": 17, "60 to 80": 10, "80 to 100": 5, "100 to 120": 3, "over 120": 4}, "percent_of_heat_by_branch": {"1": 27, "2": 27, "3": 19, "4": 2, "5": 2, "6": 3, "7 to 24": 20}, "modes_that_carry_the_most_heat": [{"branch": 3, "at": "q = (1/11, 0, 1/5)", "equivalent_wavevectors": 8, "frequency_cm-1": 31, "speed_km_per_s": 4.0, "lifetime_ps": 39, "percent_of_heat": 3.8}, {"branch": 1, "at": "q = (1/11, 0, 0)", "equivalent_wavevectors": 4, "frequency_cm-1": 12, "speed_km_per_s": 2.4, "lifetime_ps": 180, "percent_of_heat": 3.5}, {"branch": 3, "at": "q = (1/11, 0, 0)", "equivalent_wavevectors": 4, "frequency_cm-1": 19, "speed_km_per_s": 3.7, "lifetime_ps": 69, "percent_of_heat": 3.2}, {"branch": 2, "at": "q = (1/11, 0, 0)", "equivalent_wavevectors": 4, "frequency_cm-1": 13, "speed_km_per_s": 2.3, "lifetime_ps": 180, "percent_of_heat": 3.2}, {"branch": 3, "at": "q = (1/11, 1/11, 0)", "equivalent_wavevectors": 4, "frequency_cm-1": 30, "speed_km_per_s": 4.0, "lifetime_ps": 64, "percent_of_heat": 3.1}, {"branch": 1, "at": "q = (1/11, 0, 1/5)", "equivalent_wavevectors": 8, "frequency_cm-1": 12, "speed_km_per_s": 1.7, "lifetime_ps": 110, "percent_of_heat": 1.9}, {"branch": 3, "at": "q = (0, 0, 1/5)", "equivalent_wavevectors": 2, "frequency_cm-1": 21, "speed_km_per_s": 3.9, "lifetime_ps": 64, "percent_of_heat": 1.8}, {"branch": 3, "at": "q = (1/11, 1/11, 1/5)", "equivalent_wavevectors": 8, "frequency_cm-1": 40, "speed_km_per_s": 4.1, "lifetime_ps": 18, "percent_of_heat": 1.7}], "heat_capacity_weighted_anharmonic_linewidth_percent_of_frequency": 2.4, "that_linewidth_without_four_phonon_scattering_percent": 1.2, "cubic_forces_at_classical_thermal_displacements_percent_of_harmonic": 28, "four_phonon_percent_of_heat_carrying_phonons_scattering": 33, "tunnelling_percent_of_conductivity": 5}, "structure": {"cell": {"a": 5.979, "c": 12.264}, "sites": [["In", "8d", 0.2425, 0.25, 0.125], ["Ge", "4a", 0, 0, 0], ["S", "4b", 0, 0, 0.5]], "relaxed_in": "r²SCAN+rVV10", "starting_structure": "a calculated one from the Alexandria database"}, "ground_state": {"method": "r²SCAN+rVV10", "program": "dft", "energy_above_hull_meV_per_atom": 33, "magnetic_order": "none"}, "notes_on_the_results": {"notes": ["The conductivity would be 65% higher without four-phonon scattering, and unchanged in the relaxation-time approximation.", "Our own correction for the longest sound waves, which phono3py's mesh samples poorly, gives 11% of the conductivity.", "Tunnelling isn't calculated again for the mean values without four-phonon scattering, with one isotope of each element and in grains, but is held at 0.16 W/(m K).", "By the fitted force constants, the lowest optical mode at Γ is 50 cm⁻¹, moving the atoms mostly perpendicular to c, with 75% of its kinetic energy on In and 21% on Ge; and the lowest mode of the waves that double the cell, at q = (1/2, 1/2, 0), is 38 cm⁻¹, moving the atoms mostly perpendicular to c, with 73% of its kinetic energy on In and 19% on Ge. Under 40 cm⁻¹ the fit can be off by tens of cm⁻¹, and can hide a weak instability.", "A separate calculation of its harmonic spectrum, by frozen waves, found no imaginary mode at its own wavevectors.", "The remaining notes are on the crystal's structure and ground state.", "In r²SCAN+rVV10, a gap as narrow as this crystal's is often half the real one, or less."]}, "run_times": {"this_property": ["Drawing of randomly displaced supercells: 1 s on 4 vCPUs (AMD EPYC).", "r²SCAN+rVV10 single point, 73 runs: from 9 s (24 atoms, 36 k-points) to 50 s (40 atoms, 60 k-points) on 16 vCPUs, summing to 25 min.", "r²SCAN+rVV10 single point, 65 runs: from 23 s (32 atoms, 18 k-points) to 6.3 min (40 atoms, 32 k-points) on 4 vCPUs, summing to 76 min.", "r²SCAN+rVV10 single point, 6 runs: from 3 s (40 atoms, 16 k-points) to 4 s (40 atoms, 24 k-points) on one H100 GPU, summing to 20 s.", "r²SCAN DFPT permittivity and Born charges with their ground state (8 atoms, 200 k-points, further k-points of its own for the field's response): 33 s on 16 vCPUs (AMD EPYC).", "phono3py and FourPhonon, phonon Boltzmann transport with three-phonon scattering and randomly sampled four-phonon processes, after a fit of force constants to given forces (8 atoms, 1,210 three-phonon q-points): 2.7 min on 16 vCPUs (AMD EPYC).", "Together these used 12 vCPU-hours and 20 s of an H100."]}}